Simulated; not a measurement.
{"formula": "Na2Mn(CO3)(PO4)", "space_group": "P2_1/m", "property": "relaxed structure and formation energy", "method": {"name": "r²SCAN+U (U = 1.7 eV on Mn)", "program": "dft", "known_error": "On oxides and halides with a U in our tests, it missed measured formation enthalpies by 0.03 eV per atom and volumes by 1% on average. Its competing phases and elements may have used any of our builds. Put on one zero, their energies agreed within 0.13 meV per atom in nine of ten, but about one magnetic run in fifty ended in another state."}, "notes": ["A learned potential took the relaxation's first steps, and DFT finished it. No distortion of lower symmetry was looked for, except any that an order of spins or orbitals brings, so the crystal may be unstable against one.", "The hull is built from a list of measured and predicted phases of these elements, in the same method. Most of those were relaxed by a learned potential and then loosely by DFT, which in a few left the potential's cell as it was.", "The energies of the metals with a U, and of O₂, F₂ and Cl₂, each have a shift that is fitted to measured formation enthalpies.", "A label such as O1 counts that element's sites, in the structure's order.", "The formation energy is relative to bcc Na, Mn's fitted energy, graphite, black P (measured enthalpies usually start from red P or else from white P, which lies higher) and O₂'s fitted energy.", "Our list of phases has no other structure of this formula, so none was compared.", "In our tests on oxides, the gap in r²SCAN with a U missed measured ones by 0.5 eV on average, and was about as often too wide as too narrow.", "r²SCAN+U can choose the wrong magnetic order, or give one to a crystal that really has none."], "caution": "Some of these results are doubtful; see the notes after them.", "values": {"formation_energy_eV_per_atom": -2.181, "energy_above_hull_meV_per_atom": 0, "band_gap_eV": 1.0, "gap_is_direct": false, "least_direct_gap_eV": 1.37, "density_g_per_cm3": 2.83, "volume_Å3_per_atom": 12.52, "magnetic_order": "ferromagnetic", "kind_of_order_is_decided_in_this_method": false, "net_moment_μB_per_formula_unit": 4.0, "dimensions_of_bonding": 3, "is_polar": false, "nearest_neighbours_Å": {"C–O": 1.24, "P–O": 1.53, "Mn–O": 1.93, "Na–O": 2.23}, "neighbours": {"Na": "7 O (6 at 2.23 to 2.67 and 1 at 3.03 Å)", "Mn": "6 O at 1.93 to 2.25 Å [MnO₆ octahedron, uneven bonds, angles 62 to 115°]", "C": "3 O (1 at 1.24, 1 at 1.28 and 1 at 1.33 Å)", "P": "4 O (3 at 1.53 and 1 at 1.57 Å)", "O1": "1 C at 1.33 Å, 1 Mn at 1.93 Å (C–O–Mn 99°) and 2 Na at 2.37 Å", "O2": "1 C at 1.24 Å and 2 Na at 2.23 Å", "O3": "1 P at 1.57 Å, 1 Mn at 1.93 Å (P–O–Mn 124°) and 2 Na at 2.67 Å", "O4": "1 C at 1.28 Å, 1 Mn at 2.25 Å and 2 Na at 2.29 Å", "O5": "1 P at 1.53 Å, 1 Mn at 2.16 Å and 2 Na at 2.37 Å", "O6": "1 P at 1.53 Å, 1 Mn at 2.00 Å (P–O–Mn 139°) and 2 Na at 2.53 and 3.03 Å"}, "shortest_distances_of_other_pairs_Å": {"Mn–C": 2.51, "Na–Mn": 3.08, "Na–Na": 3.16, "Na–C": 3.22}, "lowest_mixture_of_other_formulas": [{"formula": "Na3Mn(PO4)2", "space_group": "C2/c", "share_of_atoms": 0.583, "formation_energy_eV_per_atom": -2.441, "structure_is_by_analogy": true}, {"formula": "NaMn(CO3)2", "space_group": "P-1", "share_of_atoms": 0.417, "formation_energy_eV_per_atom": -1.811, "structure_is_by_analogy": true}], "energy_above_that_mixture_meV_per_atom": -2}, "structure": {"cell": {"a": 5.185, "b": 6.462, "c": 8.968, "beta": 90.37}, "sites": [["Na", "4f", 0.2257, 0.0057, 0.2679], ["Mn", "2e", 0.2292, 0.25, 0.857], ["C", "2e", 0.2892, 0.25, 0.5793], ["P", "2e", 0.6999, 0.25, 0.072], ["O", "2e", 0.0753, 0.25, 0.66], ["O", "2e", 0.2774, 0.25, 0.441], ["O", "2e", 0.3985, 0.25, 0.0499], ["O", "2e", 0.4946, 0.25, 0.6592], ["O", "2e", 0.8283, 0.25, 0.9192], ["O", "4f", 0.2246, 0.5582, 0.8367]], "relaxed_in": "r²SCAN+U (U = 1.7 eV on Mn)", "before_relaxation": {"source": "a calculated one from the Materials Project", "space_group": "P2_1/m", "cell": {"a": 5.234, "b": 6.641, "c": 9.005, "beta": 91.26}, "sites": [["Na", "4f", 0.2324, 0.0061, 0.2655], ["Mn", "2e", 0.2237, 0.25, 0.8581], ["C", "2e", 0.2801, 0.25, 0.5789], ["P", "2e", 0.7066, 0.25, 0.0749], ["O", "2e", 0.0645, 0.25, 0.655], ["O", "2e", 0.2753, 0.25, 0.4399], ["O", "2e", 0.4047, 0.25, 0.0518], ["O", "2e", 0.4832, 0.25, 0.6639], ["O", "2e", 0.8305, 0.25, 0.9206], ["O", "4f", 0.2161, 0.5614, 0.8343]]}}, "notes_on_the_results": {"notes": ["Through its 7 O, Na shares faces with 1 Na and 1 Mn, edges with 1 Na, 1 Mn and 1 P, and corners with 2 Na, 1 Mn, 3 C and 2 P. Through its 6 O, Mn shares faces with 2 Na, edges with 2 Na and 1 C, and corners with 2 Na and 4 P. Through its 3 O, C shares an edge with 1 Mn, and corners with 6 Na. Through its 4 O, P shares edges with 2 Na, and corners with 4 Na and 4 Mn.", "The magnetic order is undecided, since the lowest states are too close to rank with confidence.", "Occupations of the d shells' natural orbitals, out of 1 for each spin, with U = 1.7 eV on Mn: Mn, majority 1.00 × 3, 0.99, 0.48 and minority 0.23, 0.14, 0.07, 0.05, 0.04.", "The electrons with a U may settle in several states, and this is the lowest that a search found in this cell.", "The band gap is indirect, from the zone-boundary point k = (0, 0.5, 0.5) to Γ. Both edges of the gap belong to the majority spin. The least direct gap within one spin lies at a point near k = (0.03, 0.17, 0.28). Here k is in the reciprocal axes of the conventional cell."]}, "run_times": {"relaxation_and_ground_state": ["The learned potential PET-OMat, first guess at the structure, which DFT may not use (24 atoms): 14 s on 4 vCPUs (Intel Xeon).", "r²SCAN+U single point, 18 runs (spin-polarised): from 6 s (24 atoms, 36 k-points, light settings) to 31 s (96 atoms, 12 k-points, light settings) on 16 vCPUs, summing to 4.0 min.", "r²SCAN+U single point, 3 runs (24 atoms, spin-polarised, light settings): from 12 s (24 k-points) to 17 s (32 k-points) on 4 vCPUs (AMD EPYC), summing to 41 s.", "r²SCAN+U search for the lowest filling of the orbitals, 2 runs (24 atoms, 12 k-points, spin-polarised, light settings): 16 to 29 s each on 4 vCPUs.", "r²SCAN+U relaxation (24 atoms, 72 k-points, spin-polarised, 8 steps): 32 s on 16 vCPUs (AMD EPYC).", "r²SCAN+U single point with band energies, 3 runs (24 atoms, 140 k-points, spin-polarised): from 26 s (bands at 35 k-points) to 35 s (bands at 9 k-points) on 16 vCPUs, summing to 93 s.", "Together these used 1.7 vCPU-hours."]}}